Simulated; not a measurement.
{"formula": "Ca2Ni5C3", "space_group": "P4/mbm", "property": "relaxed structure and formation energy", "method": {"name": "r²SCAN", "program": "dft", "known_error": "On alloys and other crystals with few anions or none in our tests, it missed measured formation enthalpies by 0.05 eV per atom and volumes by 1.5% on average. Its competing phases and elements may have used any of our builds. Put on one zero, their energies agreed within 0.13 meV per atom in nine of ten, but about one magnetic run in fifty ended in another state."}, "notes": ["A learned potential took the relaxation's first steps, and DFT finished it. No distortion of lower symmetry was looked for, except any that an order of spins or orbitals brings, so the crystal may be unstable against one.", "The hull is built from a list of measured and predicted phases of these elements, in the same method. Most of those were relaxed by a learned potential and then loosely by DFT, which in a few left the potential's cell as it was.", "In our tests the cohesive energies of 22 transition metals missed by 0.4 eV per atom on average, and a compound carries its elements' errors in proportion.", "The states at the Fermi level are averaged over about 0.1 eV.", "A label such as Ni1 counts that element's sites, in the structure's order.", "The formation energy is relative to fcc Ca, ferromagnetic fcc Ni and graphite.", "Our list of phases has no other structure of this formula, so none was compared."], "values": {"formation_energy_eV_per_atom": -0.18, "energy_above_hull_meV_per_atom": 7, "cohesive_energy_eV_per_atom": 5.21, "band_gap_eV": 0.0, "states_at_fermi_level_per_eV_per_atom": 0.6, "unenhanced_sommerfeld_coefficient_mJ_per_K2_per_mol_of_atoms": 1.42, "density_g_per_cm3": 5.27, "volume_Å3_per_atom": 12.91, "magnetic_order": "none", "dimensions_of_bonding": 3, "is_polar": false, "nearest_neighbours_Å": {"C–C": 1.34, "Ni–C": 1.84, "Ca–C": 2.72}, "neighbours": {"Ca": "4 C at 2.72 Å and 10 Ni (4 at 2.93, 4 at 2.95 and 2 at 3.09 Å)", "Ni1": "2 C at 1.94 Å (180° apart), 8 Ni at 2.68 Å and 4 Ca at 3.09 Å", "Ni2": "2 C at 1.84 and 1.89 Å (154° apart), 5 Ni (1 at 2.42, 2 at 2.61 and 2 at 2.68 Å) and 4 Ca (2 at 2.93 and 2 at 2.95 Å)", "C1": "6 Ni (4 at 1.84 and 2 at 1.94 Å) [CNi₆ octahedron]", "C2": "1 C at 1.34 Å, 2 Ni at 1.89 Å and 4 Ca at 2.72 Å"}, "shortest_distances_of_other_pairs_Å": {"Ca–Ca": 3.57}, "lowest_mixture_of_other_formulas": [{"formula": "CaNiC2", "space_group": "Cc", "share_of_atoms": 0.6, "formation_energy_eV_per_atom": -0.273, "structure_is_from": "our own calculations"}, {"formula": "Ca2Ni7", "space_group": "R-3m", "share_of_atoms": 0.225, "formation_energy_eV_per_atom": -0.105, "structure_is_from": "the Materials Project"}, {"formula": "Ni", "share_of_atoms": 0.175}], "energy_above_that_mixture_meV_per_atom": 7}, "structure": {"cell": {"a": 8.157, "c": 3.879}, "sites": [["Ca", "4g", 0.1545, 0.6545, 0], ["Ni", "2a", 0, 0, 0], ["Ni", "8j", 0.0786, 0.212, 0.5], ["C", "2b", 0, 0, 0.5], ["C", "4h", 0.4421, 0.9421, 0.5]], "relaxed_in": "r²SCAN", "before_relaxation": {"source": "a guess, made by putting other elements into another crystal's structure, and relaxing or resizing it with learned potentials", "space_group": "P4/mbm", "cell": {"a": 8.162, "c": 3.874}, "sites": [["Ca", "4g", 0.1554, 0.6554, 0], ["Ni", "2a", 0, 0, 0], ["Ni", "8j", 0.0777, 0.2127, 0.5], ["C", "2b", 0, 0, 0.5], ["C", "4h", 0.442, 0.942, 0.5]]}}, "notes_on_the_results": {"notes": ["Through its 4 C, Ca shares a face with 1 Ca, and edges with 4 Ca. That count leaves out Ni.", "The relaxed crystal is itself among the listed phases, one built by analogy with a form of La₂Ni₅C₃.", "No lower state came from starting with parallel or opposed spins."]}, "run_times": {"relaxation_and_ground_state": ["The learned potential PET-OMat, first guess at the structure, which DFT may not use (20 atoms): 7 s on 4 vCPUs (AMD EPYC).", "r²SCAN single point, 7 runs (20 atoms): from 18 s (126 k-points, light settings) to 45 s (126 k-points, spin-polarised, light settings) on 4 vCPUs (Intel Xeon), summing to 3.3 min.", "r²SCAN single point, 5 runs: from 12 s (20 atoms, 350 k-points) to 50 s (40 atoms, 80 k-points, spin-polarised, light settings) on 16 vCPUs (AMD EPYC), summing to 2.3 min.", "r²SCAN relaxation (20 atoms, 160 k-points, 5 steps): 12 s on 16 vCPUs (AMD EPYC).", "r²SCAN single point with band energies (20 atoms, 180 k-points, bands at 109 k-points): 20 s on 16 vCPUs (AMD EPYC).", "Together these used 59 vCPU-minutes."]}}